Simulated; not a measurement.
{"formula": "Ti4TaIn", "space_group": "C2/m", "property": "Bader charges", "method": {"name": "r²SCAN, with Bader's analysis of the density", "program": "our DFT code", "known_error": "In our tests on over 100 crystals, our DFT code's and VASP's mean charges of an element differed by 0.01 e in the median, and by about 0.3 e at most, in perchlorates, where our DFT code's match a calculation with all the electrons."}, "notes": ["A Bader charge is not an oxidation state: in a salt it's usually smaller, and in an alloy it also counts how the atoms share the space.", "Our own script averages the atoms' charges, and gives any maximum of the density on a bond between two like atoms of a non-metal or metalloid to those atoms.", "Electrons between the atoms, as in an electride, count as an atom's unless the density has a maximum there.", "The values leave out spin–orbit coupling.", "The remaining notes are on the crystal's structure and ground state.", "r²SCAN can give a metal moments that are too large, or that the real one lacks, and can choose the wrong order."], "caution": "The crystal's structure or ground state is in some doubt; see the notes after the results.", "structure": {"cell": {"a": 9.935, "b": 3.591, "c": 6.387, "beta": 109.18}, "sites": [["Ti", "4i", 0.3299, 0, 0.1551], ["Ti", "4i", 0.3309, 0, 0.6746], ["Ta", "2a", 0, 0, 0], ["In", "2c", 0, 0, 0.5]], "relaxed_in": "r²SCAN", "starting_structure": "a calculated one from the Alexandria database"}, "values": {"mean_charges_e": {"Ti": 0.62, "Ta": -1.23, "In": -1.24}, "mean_basin_volumes_Å3": {"Ti": 14.2, "Ta": 25.6, "In": 25.3}}, "ground_state": {"method": "r²SCAN", "program": "our DFT code", "energy_above_hull_meV_per_atom": 50, "magnetic_order": "antiferromagnetic"}, "notes_on_the_results": {"notes": ["The remaining notes are on the crystal's structure and ground state.", "In its magnetic order, a distortion strains the crystal by up to 0.3%, which is averaged out in the structure that is given."]}, "run_times": {"this_property": ["Our DFT code, r²SCAN single point with Bader charges (12 atoms, 432 k-points, spin-polarised): 97 s on 16 vCPUs (AMD EPYC)."]}}